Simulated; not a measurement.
{"formula": "NaTa3O8", "space_group": "Ibam", "property": "point defect", "of": {"defect": "W on Ta's site", "site": ["Ta", "8j", 0.2395, 0.2628, 0]}, "method": {"name": "r²SCAN supercell at one k-point, searched from several starting structures in PBEsol, relaxed in VASP, given its energies by single points in our DFT code, corrected for its size, and set against HSE06's band edges", "program": "VASP 6.6.1 for the supercells' structures, with our DFT code for their energies, our DFT code for the band edges and the permittivity, and pydefect 0.10.1 for the correction", "known_error": "Twenty donors' levels were 0.15 eV from measured ones on average, but the seven deeper than 0.1 eV were 0.4 off and the worst 1.4; formation energies were 0.5 eV off for Schottky and Frenkel pairs, nearly all in halides, and a like calculation of neutral oxygen vacancies was 0.8 eV off. All those tests but the oxygen vacancies' had VASP's energies for the supercells, and not our DFT code's. The cells weren't relaxed again in our DFT code, which would usually change the energies only slightly. A capture's relaxation and emission peak are more sensitive to that."}, "notes": ["Charges from +1 to −1 were calculated, in a supercell of 96 atoms whose images lie 10.1 Å apart. There, at one mean-value k-point, away from Γ, VASP relaxed eleven defect structures with PBEsol, and then, with r²SCAN, the best at each charge that the defect held. A relaxation stops, often at its first step in the second functional, once it is predicted to gain under 4 meV more in the first or 8 meV in the second, and that gain is counted. One that runs out of steps may have up to 50 meV left. The size correction (after Kumagai and Oba) uses a static permittivity of 22 to 74 by axis. Of two sites it is on the one that is lowest at a charge of +1, by 0.04 eV in PBEsol. Its other charges were started only there, and on another site its levels may differ.", "Where W has a partly filled d or f shell, its levels are less sure, since r²SCAN misplaces such a shell.", "Spin–orbit coupling is left out, though it is strong in the 5d shell of W, so any level or spin that involves that shell is less sure.", "The remaining notes are on the crystal's structure and ground state.", "A real form can lie above another if it is made at high pressure or temperature. DFT can also misrank two forms, as r²SCAN puts rutile above anatase, and hcp Co above bcc.", "In a wide-gap oxide of Ti, V, Nb, Ta, Mo or W, the gap in r²SCAN is typically 0 to 15% below the measured edge of absorption, by our tests."], "caution": "Some of these results are doubtful; see the notes after them.", "values": {"host_band_gap_eV": 4.23, "stable_charges": [1, 0, -1], "transition_levels": [{"charges": "+1/0", "above_valence_band_eV": 3.4, "below_conduction_band_eV": 0.84}, {"charges": "0/-1", "above_valence_band_eV": 4.04, "below_conduction_band_eV": 0.2}], "formation_energy_with_fermi_level_at_valence_band_top_eV": {"+1": -2.63, "0": 0.77, "-1": 4.8}, "formation_energy_with_fermi_level_in_mid_gap_eV": -0.51, "growth_for_these_energies": {"favours_the_defect": "most", "chemical_potentials_from_elements_at_0_K_eV": {"W": 0.0, "Ta": -2.8}, "in_equilibrium_with": ["the phases into which the crystal would decompose, in its place", "elemental W", "solid Ta₂O₅ (structure by analogy)", "solid Ta₁₂WO₃₃ (structure by analogy)"]}, "unpaired_electrons": {"+1": 0, "0": 1, "-1": 0}, "capture_of_a_carrier": {"charge_before": 0, "captures": "hole", "zero_phonon_line_eV": 3.4, "relaxation_energy_eV": 0.74, "mean_phonon_energy_meV": 84, "huang_rhys_factor": 8.8, "classical_barrier_to_nonradiative_capture_eV": 2.38, "emission_peak_if_radiative_eV": 2.66, "emission_width_at_300_K_eV": 0.61}}, "structure": {"cell": {"a": 7.244, "b": 10.411, "c": 7.024}, "sites": [["Na", "4a", 0, 0, 0.25], ["Ta", "4b", 0.5, 0, 0.25], ["Ta", "8j", 0.2395, 0.2628, 0], ["O", "8j", 0.0112, 0.8272, 0], ["O", "8j", 0.115, 0.4298, 0], ["O", "16k", 0.1947, 0.358, 0.2968]], "relaxed_in": "r²SCAN", "starting_structure": "a measured one from the Crystallography Open Database"}, "ground_state": {"method": "r²SCAN", "program": "our DFT code", "energy_above_hull_meV_per_atom": 8, "magnetic_order": "none"}, "notes_on_the_results": {"notes": ["Aligned by the mean electrostatic potential, HSE06's valence-band top lies 0.71 eV below r²SCAN's, and its conduction-band bottom 0.33 eV above r²SCAN's, whose gap is 3.20 eV with the supercell's settings. These values leave out spin–orbit coupling, which hardly changes the ground state's gap. Unless it is said below, a deep level stays put while those edges move, so its depth changes by that edge's shift.", "The formation energies and levels are from single points in our DFT code with r²SCAN, at the same k-point, on the structures that VASP relaxed: the perfect cell's and the defect's at charges of +1, 0 and −1. The elements' energies are our DFT code's too, as the chemical potentials are. The structures, the spins, the orbitals that decide which states count and the relaxation that follows a capture are VASP's. So are r²SCAN's own gap and band edges above, and the energy by which the perfect crystal traps a carrier, which therefore compares only roughly with the energies here.", "At a charge of +1, it has 7 O at 1.86 to 2.30 Å, where Ta had 7 O at 1.93 to 2.33 Å. At a charge of 0, with one unpaired electron and 72% of the atoms' spin on one W, it has 7 O at 1.91 to 2.32 Å, where Ta had 7 O at 1.93 to 2.33 Å. At a charge of −1, it has 7 O at 1.91 to 2.35 Å, where Ta had 7 O at 1.93 to 2.33 Å.", "These energies put the crystal 6 meV per atom above its competing phases of other formulas, which is within the functional's error, so it is taken as level with them, which narrows the chemical potentials' range or fixes them.", "At a charge of 0 the defect can capture a hole from the valence-band top, which frees 3.40 eV. The atoms then move, by 1.4 amu^½ Å in mass-weighted distance, and give 0.74 eV to phonons, so the emission peaks at 2.66 eV. Of that relaxation, 0.32 eV is the correction for the cell's size, mostly for the ions' polarisation beyond it. The motion and its forces are only those within the cell. By the forces that set off that motion, the phonons' mean energy is 84 meV, and so the Huang–Rhys factor is 8.8. That makes the band 0.59 eV wide at half its height in the cold, and 0.61 eV at 300 K. The two states' parabolas cross 2.4 eV up, which is the classical barrier to capture without light. Any error in HSE06's gap passes into these energies. Stiff modes rule the phonons' mean energy, so the Huang–Rhys factor is a lower bound. This isn't the light of a transition within W's own d or f shells, which wasn't calculated. The hole is taken from its band's edge, though by this method it first traps itself in this crystal, by 0.47 eV, which would lower the zero-phonon line by as much. In our tests in GaN, this method's emission peaks were 0.15 to 0.9 eV too low.", "O₂ is taken as no richer than at 1000 K and 1 bar, and all else is at 0 K. With the Fermi level less than 2.63 eV above the valence-band top its energy is below zero, so it would form until it had pushed the Fermi level back.", "The level (0/−1) lies inside r²SCAN's own conduction band, and would leave the gap if it moved with that edge to HSE06's. Each charge's spin was chosen at a k-point that splits degenerate levels, and in PBEsol unless another came close there, so a higher one may be the true one. Only the nearest neighbours are listed, so longer bonds may be left out. In such a compound of Ta, HSE06's gap may be too wide as well as too narrow, and the levels' depths err with it. The edges' error also passes into the formation energies of charged states, and of those with a shallow or localised carrier.", "The remaining notes are on the crystal's structure and ground state.", "The crystal lies 8 meV per atom above another structure of this formula, one built by analogy with a form of LiTa₃O₈, in space group C2/c."]}, "run_times": {"this_property": ["Our DFT code, r²SCAN single point, 5 runs: from 17 s (24 atoms, 48 k-points) to 2.4 min (96 atoms, 1 k-point, spin-polarised) on 4 vCPUs (Intel Xeon), summing to 7.1 min.", "Our DFT code, HSE06 single point with band energies (24 atoms, 3×3×3 k-mesh, bands at 3 k-points): 69 s on 16 vCPUs (Intel Xeon).", "Our DFT code, r²SCAN single point with band energies (24 atoms, 4×4×4 k-mesh, bands at 4 k-points): 18 s on 4 vCPUs (Intel Xeon).", "Our DFT code, r²SCAN DFPT Γ-point phonons, permittivity and Born charges with their ground state (24 atoms, 48 k-points, further k-points of its own for the field's response): 2.7 min on 4 vCPUs (Intel Xeon 6975P-C).", "pydefect, finite-size charge corrections, 13 runs: 2 to 3 s each on 4 vCPUs (AMD EPYC), summing to 31 s.", "Its runs, timed or not, include those on the perfect crystal, and any on an element, but not those behind its hull of competing phases."]}}